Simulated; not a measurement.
{"formula": "CaSc5In6", "space_group": "Immm", "property": "electric field gradients and quadrupole couplings", "method": {"name": "r²SCAN", "program": "dft", "known_error": "In our tests on 74 crystals, 83 quadrupole couplings of various elements lay typically 10% from the measured ones, and within 25% four times in five, though small ones can be far off."}, "notes": ["The gradients are for atoms at rest. Vzz is the tensor's principal value of largest size. A coupling is the size of eQVzz/h, for the isotope's tabulated quadrupole moment Q (Stone, IAEA, INDC(NDS)-0833, 2021). A site's number counts its element's sites in the structure's order.", "Spin–orbit coupling is left out, which can move the gradients at and beside In. In our tests it moved some heavy elements' by next to nothing, and Bi's in Bi₂Se₃ by over half."], "caution": "Some of these results are doubtful; see the notes after them.", "values": {"sites": {"Ca": {"Vzz_1e21_V_per_m2": -0.42, "asymmetry": 0.8, "isotope": "43Ca", "quadrupole_coupling_size_MHz": 0.417, "highest_NQR_line_MHz": 0.083}, "Sc1": {"Vzz_1e21_V_per_m2": 1.61, "asymmetry": 0.57, "isotope": "45Sc", "quadrupole_coupling_size_MHz": 8.57, "highest_NQR_line_MHz": 1.77}, "Sc2": {"Vzz_1e21_V_per_m2": 0.29, "asymmetry": 0.61, "isotope": "45Sc", "quadrupole_coupling_size_MHz": 1.54, "highest_NQR_line_MHz": 0.316}, "Sc3": {"Vzz_1e21_V_per_m2": -0.89, "asymmetry": 0.83, "isotope": "45Sc", "quadrupole_coupling_size_MHz": 4.73, "highest_NQR_line_MHz": 0.938}, "In1": {"Vzz_1e21_V_per_m2": 1.62, "asymmetry": 0.53, "Vzz_axis": "along a", "isotope": "115In", "quadrupole_coupling_size_MHz": 30.2, "highest_NQR_line_MHz": 4.92}, "In2": {"Vzz_1e21_V_per_m2": 1.34, "asymmetry": 0.28, "Vzz_axis": "along its bonds to Ca and Sc", "isotope": "115In", "quadrupole_coupling_size_MHz": 25.0, "highest_NQR_line_MHz": 4.14}}}, "structure": {"cell": {"a": 5.075, "b": 7.191, "c": 15.211}, "sites": [["Ca", "2a", 0, 0, 0], ["Sc", "2d", 0.5, 0, 0.5], ["Sc", "4i", 0, 0, 0.3319], ["Sc", "4j", 0.5, 0, 0.1618], ["In", "4h", 0, 0.2356, 0.5], ["In", "8l", 0, 0.2574, 0.1709]], "relaxed_in": "r²SCAN", "starting_structure": "a calculated one from the Alexandria database"}, "ground_state": {"method": "r²SCAN", "program": "dft", "energy_above_hull_meV_per_atom": 62, "magnetic_order": "none"}, "notes_on_the_results": {"notes": ["At In1, a coarser mesh of k-points changes the gradient by 10%.", "By Löwdin's projections, In1's p orbital along the axis of Vzz holds 0.82 electrons, and the two across it 0.84 each on average; In2's p orbital along the axis of Vzz holds 0.82 electrons, and the two across it 0.84 each on average. These counts move charge from anions to cations, so they compare only between sites with like neighbours, and to about 0.03 electron. In our tests an imbalance of under 0.2 electron followed the gradient poorly.", "At Ca, Sc1, Sc2 and Sc3, a coarser mesh of k-points may change the gradient by up to a quarter, or by 0.04 × 10²¹ V/m² where it is small.", "Where the asymmetry is near 1, Vzz's sign and axis say little."]}, "run_times": {"this_property": ["r²SCAN single point with electric field gradients, 2 runs (12 atoms): 14 s (320 k-points) and 15 s (648 k-points) on 16 vCPUs (AMD EPYC).", "r²SCAN single point (12 atoms, 320 k-points): 14 s on 16 vCPUs (AMD EPYC).", "Together these used 11 vCPU-minutes."]}}